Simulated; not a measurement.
{"formula": "Y4AlSi3", "space_group": "Pmm2", "property": "relaxed structure and formation energy", "method": {"name": "r²SCAN", "program": "dft", "known_error": "On alloys and other crystals with few anions or none in our tests, it missed measured formation enthalpies by 0.05 eV per atom and volumes by 1.5% on average. Its competing phases and elements may have used any of our builds. Put on one zero, their energies agreed within 0.13 meV per atom in nine of ten, but about one magnetic run in fifty ended in another state."}, "notes": ["A learned potential took the relaxation's first steps, and DFT finished it. No distortion of lower symmetry was looked for, except any that an order of spins or orbitals brings, so the crystal may be unstable against one.", "The hull is built from a list of measured and predicted phases of these elements, in the same method. Most of those were relaxed by a learned potential and then loosely by DFT, which in a few left the potential's cell as it was.", "In our tests the cohesive energies of 22 transition metals missed by 0.4 eV per atom on average, and a compound carries its elements' errors in proportion.", "The states at the Fermi level are averaged over about 0.1 eV.", "A label such as Y1 counts that element's sites, in the structure's order.", "The formation energy is relative to hcp Y (ferromagnetic in r²SCAN, unlike the real metal; the moments lower that metal by about 40 meV per Y atom), fcc Al and diamond Si.", "Our list of phases has no other structure of this formula, so none was compared."], "structure": {"cell": {"a": 3.907, "b": 4.321, "c": 10.711}, "sites": [["Y", "1a", 0, 0, 0], ["Y", "1b", 0, 0.5, 0.4927], ["Y", "1c", 0.5, 0, 0.2754], ["Y", "1d", 0.5, 0.5, 0.7799], ["Al", "1a", 0, 0, 0.7076], ["Si", "1b", 0, 0.5, 0.213], ["Si", "1c", 0.5, 0, 0.5574], ["Si", "1d", 0.5, 0.5, 0.064]], "relaxed_in": "r²SCAN", "before_relaxation": {"source": "a guess, made by putting other elements into a structure that a learned potential had relaxed, and scaling its cell", "space_group": "Pmm2", "cell": {"a": 3.94, "b": 4.273, "c": 10.687}, "sites": [["Y", "1a", 0, 0, 0], ["Y", "1b", 0, 0.5, 0.4983], ["Y", "1c", 0.5, 0, 0.2754], ["Y", "1d", 0.5, 0.5, 0.7768], ["Al", "1a", 0, 0, 0.7172], ["Si", "1b", 0, 0.5, 0.2229], ["Si", "1c", 0.5, 0, 0.5572], ["Si", "1d", 0.5, 0.5, 0.0537]]}}, "values": {"formation_energy_eV_per_atom": -0.811, "energy_above_hull_meV_per_atom": 8, "cohesive_energy_eV_per_atom": 5.07, "band_gap_eV": 0.0, "states_at_fermi_level_per_eV_per_atom": 0.57, "unenhanced_sommerfeld_coefficient_mJ_per_K2_per_mol_of_atoms": 1.35, "density_g_per_cm3": 4.29, "volume_Å3_per_atom": 22.6, "magnetic_order": "none", "dimensions_of_bonding": 3, "is_polar": true, "nearest_neighbours_Å": {"Si–Si": 2.52, "Al–Si": 2.53, "Y–Si": 2.99, "Y–Al": 3.01}, "neighbours": {"Y1": "6 Si (4 at 2.99 and 2 at 3.14 Å), 1 Al at 3.13 Å and 6 Y (2 at 3.54 and 4 at 3.75 Å)", "Y2": "5 Si (4 at 2.99 and 1 at 3.00 Å), 2 Al at 3.16 Å and 6 Y (2 at 3.64 and 4 at 3.73 Å)", "Y3": "7 Si (4 at 2.99, 1 at 3.02 and 2 at 3.13 Å) and 6 Y (2 at 3.54 and 4 at 3.73 Å)", "Y4": "4 Al at 3.01 Å, 3 Si (1 at 3.04 and 2 at 3.22 Å) and 6 Y (2 at 3.64 and 4 at 3.75 Å)", "Al": "2 Si at 2.53 Å (101° apart) and 7 Y (4 at 3.01, 1 at 3.13 and 2 at 3.16 Å)", "Si1 and Si3": "2 Si at 2.52 Å (102° apart) and 7 Y at 2.99 to 3.14 Å", "Si2": "2 Al at 2.53 Å (101° apart) and 7 Y (4 at 2.99, 1 at 3.02 and 2 at 3.22 Å)"}, "shortest_distances_of_other_pairs_Å": {"Al–Al": 3.91}, "lowest_mixture_of_other_formulas": [{"formula": "YSi", "space_group": "Cmcm", "share_of_atoms": 0.5, "formation_energy_eV_per_atom": -0.9, "structure_is_from": "the Materials Project"}, {"formula": "Y2AlSi", "space_group": "Amm2", "share_of_atoms": 0.5, "formation_energy_eV_per_atom": -0.738, "structure_is_by_analogy": true}], "energy_above_that_mixture_meV_per_atom": 8}, "notes_on_the_results": {"notes": ["No lower state came from starting with parallel or opposed spins."]}, "run_times": {"relaxation_and_ground_state": ["The learned potential PET-MAD, first guess at the structure, which DFT may not use (8 atoms): 12 s on 4 vCPUs (AMD EPYC).", "r²SCAN single point, 13 runs (8 atoms): from 10 s (192 k-points, light settings) to 60 s (192 k-points, spin-polarised, light settings) on 4 vCPUs (AMD EPYC), summing to 7.6 min.", "r²SCAN relaxation (8 atoms, 200 k-points, 5 steps): 9 s on 16 vCPUs (AMD EPYC).", "r²SCAN single point with band energies (8 atoms, 252 k-points, bands at 240 k-points): 7 s on 16 vCPUs (AMD EPYC).", "Together these used 35 vCPU-minutes."]}}